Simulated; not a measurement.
{"material": "amorphous Sn₇₀Si₃₀ oxide", "family": "amorphous oxide semiconductors", "design": {"base": "Sn", "second": "Si", "second_percent": 30, "third": null, "third_percent": 0, "fourth": null, "fourth_percent": 0}, "nominal_atomic_percent": {"O": 66.67, "Si": 10.0, "Sn": 23.33}, "method": "One cell of this glass, which learned potentials quenched from the melt and DFT then relaxed. One cell's values scatter about the glass's. Springs kept the hot anions from pairing. So fast a quench leaves more disorder than a real glass has, and the composition may really crystallise or unmix. VASP then calculated the cells in r²SCAN+rVV10 at one k-point, without spin. A cell counts as relaxed if no force is over 0.15 eV/Å. A learned potential proposes how the ions follow a strain or a field, and directions in which it slides are pinned. That can leave one cell's modulus a fifth too high. The moduli are Voigt's averages, an upper bound. Neighbours are counted within 1.32 times the cation's usual distance to its three nearest anions, and their means are over the cations. The mean bond length averages each kind of bond's median. The formation energy is from the elements' crystals and molecules, whose runs had their own cutoff and k-meshes, with no correction. The electrons' responses are plain r²SCAN's. The spectrum is of independent electrons on a finer mesh, with the empty bands raised by HSE06's shift. Tauc's line is fitted where α is 30,000 to 200,000 per cm, and no gap is given where it ends well below the cells' lowest transitions. The index is at 633 nm, from ε∞ in a finite field, with that spectrum's dispersion.", "check_against_measurements": {"summary": "Against measurements on dense films and bulk glasses of oxides and oxynitrides, this method's mean error, and its root-mean-square error in a change, were: density 1% low and 5% (45 cases); Young's modulus 18% low and 21% (29 cases); index 1% high and 3% (34 cases); dielectric constant κ 3% low and 37% (76 cases); Tauc gap 13% low and 23% (31 cases, and 1 with no value). Over amorphous materials of all sorts, they were 1% high and 2% for 50 bond lengths, and 1% high and 13% for 53 coordination numbers. No formation energy or thermal conductivity was compared.", "properties": {"density": {"bar": "met", "least_change_taken_as_resolved": "12%"}, "Young's modulus": {"bar": "missed, with an error in a change of 21% (23% among films), against a bar of 11% and 64% for predicting no change", "least_change_taken_as_resolved": "26%"}, "refractive index": {"bar": "missed, with an error in a change of 4.1% among films, against a bar of 3.5% and 19% for predicting no change", "least_change_taken_as_resolved": "7%"}, "dielectric constant κ": {"bar": "missed, with an error in a change of 37% (45% among films), against a bar of 15% and 90% for predicting no change", "least_change_taken_as_resolved": "57%"}, "mean bond length": {"bar": "missed, with an error in a change of 2.7% among films, against a bar of 2% and 22% for predicting no change", "least_change_taken_as_resolved": "4%"}, "mean coordination number": {"bar": "missed, with an error in a change of 13% (15% among films), against a bar of 10% and 69% for predicting no change", "least_change_taken_as_resolved": "17%"}}}, "atoms_in_the_cell": {"O": 66, "Si": 10, "Sn": 23}, "density_g_per_cm3": 5.315, "mean_coordination": 5.242, "mean_bond_length_angstrom": 1.975, "formation_energy_ev_per_atom": -2.053, "failures": ["It gave no elastic constants. They came out unstable, which this method's noise can cause."], "structure_from_the_learned_potential": {"cubic_cell_side_angstrom": 10.899, "positions_angstrom": {"O": [[0.965, 4.342, 0.679], [10.698, 2.854, 7.777], [10.617, 8.416, 8.514], [6.526, 4.369, 9.72], [6.366, 3.043, 3.976], [2.998, 1.59, 7.52], [1.817, 10.275, 6.834], [5.764, 5.507, 3.322], [3.35, 2.009, 3.306], [2.304, 4.303, 3.995], [7.978, 6.49, 5.285], [9.006, 10.114, 2.105], [5.313, 0.18, 3.167], [2.637, 6.348, 10.02], [8.51, 0.293, 8.743], [6.537, 10.039, 0.113], [6.587, 2.217, 7.951], [4.961, 7.047, 7.786], [8.07, 2.265, 5.846], [5.865, 4.343, 6.96], [6.943, 7.787, 1.606], [3.599, 0.475, 1.166], [10.775, 5.644, 2.705], [8.386, 4.724, 3.142], [0.281, 7.452, 0.249], [1.568, 8.317, 4.72], [5.267, 0.467, 5.962], [1.833, 4.565, 7.602], [1.038, 1.182, 1.662], [4.255, 8.408, 0.797], [2.508, 9.727, 10.329], [8.814, 6.469, 8.061], [10.168, 0.933, 6.256], [1.338, 8.874, 2.079], [7.45, 9.395, 5.003], [3.727, 6.141, 5.793], [0.568, 0.567, 9.012], [8.953, 1.003, 3.716], [9.658, 7.966, 3.387], [4.772, 9.458, 8.757], [0.235, 10.429, 3.832], [10.872, 5.257, 9.193], [10.717, 6.597, 6.129], [8.768, 8.528, 10.654], [2.417, 7.716, 7.469], [10.03, 4.294, 5.4], [2.894, 6.599, 2.032], [4.311, 8.982, 6.144], [3.948, 3.817, 8.865], [8.928, 5.69, 0.373], [3.949, 3.105, 5.588], [7.023, 8.792, 7.63], [2.304, 2.448, 10.139], [6.41, 7.662, 9.914], [5.026, 5.608, 0.621], [10.479, 2.936, 2.934], [8.431, 3.922, 8.001], [4.77, 2.96, 0.163], [9.294, 2.44, 0.598], [6.799, 3.833, 1.468], [1.367, 2.2, 5.229], [2.888, 10.371, 3.623], [4.371, 0.905, 9.473], [4.805, 8.119, 3.672], [10.683, 10.317, 0.254], [9.809, 9.132, 6.058]], "Si": [[1.536, 9.479, 3.619], [3.925, 2.443, 9.782], [5.83, 8.194, 8.52], [3.787, 0.543, 2.787], [3.795, 7.48, 6.685], [7.119, 8.528, 0.215], [6.76, 4.302, 3.048], [6.807, 3.841, 8.244], [2.697, 2.836, 4.512], [5.775, 4.254, 0.276]], "Sn": [[3.85, 10.697, 7.348], [9.967, 1.098, 1.902], [9.605, 6.057, 4.279], [0.804, 8.42, 6.576], [1.835, 4.599, 9.684], [2.358, 7.818, 0.415], [1.591, 0.567, 10.822], [9.93, 2.387, 4.784], [3.767, 4.565, 6.98], [8.816, 1.897, 7.673], [9.985, 10.099, 9.321], [10.234, 8.644, 1.542], [9.205, 9.91, 4.203], [9.638, 4.218, 1.469], [4.578, 10.182, 10.74], [1.078, 1.31, 7.124], [6.044, 2.394, 5.798], [5.535, 9.67, 4.553], [1.738, 5.081, 2.342], [8.366, 7.832, 6.612], [10.375, 4.878, 7.3], [9.724, 6.774, 9.829], [5.14, 6.961, 2.117]]}}, "structure_relaxed_by_dft": {"cubic_cell_side_angstrom": 10.831, "positions_angstrom": {"O": [[0.985, 4.271, 0.681], [10.661, 2.846, 7.759], [10.592, 8.362, 8.485], [6.477, 4.454, 9.638], [6.323, 2.969, 3.93], [3.013, 1.641, 7.54], [1.849, 10.24, 6.829], [5.691, 5.433, 3.328], [3.343, 2.068, 3.24], [2.23, 4.305, 4.025], [7.894, 6.416, 5.246], [8.929, 10.03, 2.097], [5.31, 0.212, 3.122], [2.634, 6.306, 9.94], [8.415, 0.307, 8.731], [6.52, 9.948, 0.125], [6.502, 2.248, 7.933], [4.933, 6.952, 7.693], [8.014, 2.244, 5.839], [5.854, 4.364, 6.87], [6.917, 7.679, 1.623], [3.585, 0.492, 1.13], [10.701, 5.613, 2.671], [8.321, 4.676, 3.121], [0.286, 7.366, 0.267], [1.586, 8.314, 4.713], [5.225, 0.494, 5.94], [1.808, 4.56, 7.508], [1.029, 1.187, 1.653], [4.24, 8.344, 0.804], [2.494, 9.659, 10.248], [8.761, 6.445, 7.992], [10.104, 0.919, 6.251], [1.336, 8.857, 2.066], [7.378, 9.317, 4.981], [3.699, 6.143, 5.663], [0.541, 0.562, 8.96], [8.837, 0.989, 3.707], [9.611, 7.906, 3.402], [4.712, 9.318, 8.735], [0.225, 10.405, 3.821], [10.819, 5.211, 9.153], [10.688, 6.555, 6.065], [8.713, 8.455, 10.585], [2.409, 7.65, 7.429], [9.978, 4.249, 5.369], [2.854, 6.585, 2.051], [4.291, 8.957, 6.113], [3.917, 3.852, 8.77], [8.853, 5.647, 0.366], [3.926, 3.097, 5.557], [6.962, 8.739, 7.613], [2.307, 2.42, 10.034], [6.369, 7.543, 9.871], [4.903, 5.508, 0.661], [10.401, 2.901, 2.921], [8.401, 3.919, 7.97], [4.795, 2.874, 0.035], [9.232, 2.396, 0.564], [6.751, 3.791, 1.435], [1.375, 2.148, 5.198], [2.888, 10.369, 3.611], [4.386, 0.839, 9.346], [4.765, 8.089, 3.655], [10.619, 10.228, 0.258], [9.734, 9.089, 6.055]], "Si": [[1.54, 9.465, 3.601], [3.908, 2.399, 9.581], [5.782, 8.082, 8.482], [3.784, 0.595, 2.748], [3.769, 7.454, 6.6], [7.079, 8.428, 0.23], [6.702, 4.245, 3.02], [6.773, 3.877, 8.184], [2.676, 2.833, 4.483], [5.721, 4.21, 0.241]], "Sn": [[3.855, 10.649, 7.365], [9.892, 1.071, 1.896], [9.538, 5.993, 4.259], [0.804, 8.382, 6.559], [1.85, 4.55, 9.621], [2.343, 7.769, 0.404], [1.581, 0.558, 10.756], [9.849, 2.346, 4.768], [3.754, 4.607, 6.892], [8.768, 1.908, 7.671], [9.891, 10.026, 9.27], [10.169, 8.563, 1.549], [9.134, 9.846, 4.196], [9.565, 4.174, 1.446], [4.572, 10.102, 10.684], [1.094, 1.326, 7.102], [6.002, 2.41, 5.776], [5.472, 9.649, 4.527], [1.729, 5.045, 2.336], [8.268, 7.786, 6.549], [10.408, 4.853, 7.237], [9.661, 6.719, 9.755], [5.088, 6.895, 2.129]]}}, "run_times": ["melt and quench on the learned potential PET-MAD-S 1.6, 6 runs (99 to 102 atoms): 2,658 to 4,437 s each on 16 vCPUs (AMD EPYC, Intel Xeon).", "r²SCAN+rVV10 relaxation in VASP, 6 runs (99 to 102 atoms): 332 to 979 s each on 16 vCPUs (AMD EPYC, Intel Xeon).", "r²SCAN response to a field in VASP, 4 runs (99 to 102 atoms): 1,053 to 2,056 s each on 16 vCPUs (AMD EPYC, Intel Xeon).", "r²SCAN+rVV10 force constants in VASP, 4 runs (99 to 102 atoms): 563 to 956 s each on 16 vCPUs (AMD EPYC, Intel Xeon).", "r²SCAN+rVV10 elastic constants in VASP, 5 runs (99 to 102 atoms): 1,088 to 2,175 s each on 16 vCPUs (AMD EPYC, Intel Xeon).", "HSE06 levels in VASP, 4 runs (99 to 102 atoms): 161 to 219 s each on 16 vCPUs (AMD EPYC, Intel Xeon).", "r²SCAN optical spectrum in VASP, 4 runs (99 to 102 atoms): 1,072 to 1,191 s each on 16 vCPUs (AMD EPYC).", "r²SCAN+rVV10 elastic constants in VASP, with no result: 1,769 s on 16 vCPUs (AMD EPYC)."]}